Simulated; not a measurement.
{"formula": "C14H14Au2Cl2FeO2", "space_group": "P-1", "property": "orbital make-up of the electronic states", "method": {"name": "r²SCAN+rVV10, with Löwdin's projections of the states", "program": "our DFT code", "known_error": "In our tests on 61 crystals, our DFT code and VASP agreed within 0.05 eV on a centre and 1 point on a share nine times in ten, but another choice of orbitals often changes a share by 10 to 60% of itself, and typically moves a centre by 0.1 eV, or by 0.3 for an early metal's d and 0.7 for a metal's p."}, "notes": ["Our DFT code projects the states on free atoms' orbitals, made orthogonal by Löwdin's method, and our own script averages over energy, so counts and shares are approximate.", "A shell's centre is the mean energy of the middle 80% of its filled states, over all its element's atoms, and its marks are the means around their 10% and 90% points. Its count includes its share of the bonds, so a formally empty shell has one too.", "What a shell has below the lowest energy that is counted, as in the 2s bands of N, O and F, is left out, so its count can be short.", "Energies are from the valence-band top, and states are counted down to −12 eV. A shell may have gaps between its marks, so its centre is a mean and needn't be a level. Weight in a distant band can pull a mark far out, and the centre too.", "The shares of the highest filled and the lowest empty state are means over any states that are degenerate with them. Those within 0.3 eV can differ, since a flatter band nearby can outweigh that state.", "The rest of the states lies in shells that aren't named, such as most elements' outer s, or in no orbital, as between the atoms. Most metals' empty p shells aren't projected on, so their neighbours' counts and shares take in part of that weight.", "These states are calculated without spin–orbit coupling, which would split Au 5d."], "caution": "The crystal's structure or ground state is in some doubt; see the notes after the results.", "structure": {"cell": {"a": 6.709, "b": 10.131, "c": 12.185, "alpha": 101.46, "beta": 90.36, "gamma": 109.45}, "sites": [["Fe", "2i", 0.213, 0.0372, 0.253], ["Au", "2i", 0.0817, 0.587, 0.2048], ["Au", "2i", 0.3078, 0.3295, 0.7479], ["H", "2i", 0.0248, 0.9002, 0.9063], ["H", "2i", 0.0191, 0.6132, 0.4335], ["H", "2i", 0.0805, 0.0596, 0.5951], ["H", "2i", 0.1725, 0.2211, 0.4514], ["H", "2i", 0.2073, 0.7028, 0.5526], ["H", "2i", 0.2022, 0.3158, 0.2614], ["H", "2i", 0.2637, 0.397, 0.9964], ["H", "2i", 0.2711, 0.5859, 0.439], ["H", "2i", 0.2533, 0.8213, 0.0811], ["H", "2i", 0.3698, 0.317, 0.0902], ["H", "2i", 0.3822, 0.7538, 0.7246], ["H", "2i", 0.482, 0.9354, 0.5808], ["H", "2i", 0.459, 0.097, 0.0699], ["H", "2i", 0.5144, 0.369, 0.9743], ["C", "2i", -0.0101, 0.095, 0.181], ["C", "2i", 0.0387, 0.9879, 0.6528], ["C", "2i", 0.1051, 0.029, 0.7716], ["C", "2i", 0.0907, 0.1584, 0.3713], ["C", "2i", 0.1074, 0.2092, 0.2694], ["C", "2i", 0.1868, 0.6612, 0.4625], ["C", "2i", 0.2164, 0.1735, 0.8296], ["C", "2i", 0.2565, 0.7672, 0.3039], ["C", "2i", 0.3408, 0.9084, 0.1494], ["C", "2i", 0.3572, 0.3291, 1.004], ["C", "2i", 0.3617, 0.896, 0.2646], ["C", "2i", 0.4649, 0.8682, 0.7459], ["C", "2i", 0.4498, 0.0524, 0.1439], ["C", "2i", 0.4803, 0.0371, 0.3295], ["O", "2i", 0.2468, 0.1865, 0.9377], ["O", "2i", 0.2835, 0.7844, 0.4128], ["Cl", "2i", 0.1216, 0.6299, 0.9069], ["Cl", "2i", 0.4127, 0.4962, 0.6368]], "relaxed_in": "r²SCAN+rVV10", "starting_structure": "a measured one from the Crystallography Open Database"}, "values": {"filled_shells": {"Fe 3d": {"electrons_per_atom": 6.7, "centre_eV": -0.81, "lower_mark_eV": -3.8, "upper_mark_eV": -0.2}, "Au 5d": {"electrons_per_atom": 9.5, "centre_eV": -2.67, "lower_mark_eV": -4.7, "upper_mark_eV": -1.3}, "H 1s": {"electrons_per_atom": 0.7, "centre_eV": -6.43, "lower_mark_eV": -9.9, "upper_mark_eV": -4.0}, "C 2p": {"electrons_per_atom": 2.8, "centre_eV": -5.46, "lower_mark_eV": -9.3, "upper_mark_eV": -2.0}, "O 2p": {"electrons_per_atom": 4.0, "centre_eV": -5.88, "lower_mark_eV": -9.0, "upper_mark_eV": -2.4}, "Cl 3p": {"electrons_per_atom": 5.6, "centre_eV": -2.05, "lower_mark_eV": -4.2, "upper_mark_eV": -1.0}}, "shares_within_0.3_eV_of_the_valence_band_top_percent": {"Fe 3d": 60, "C 2p": 15, "Au 5d": 10, "Cl 3p": 3, "O 2p": 1, "the rest": 9}, "shares_within_0.3_eV_of_the_conduction_band_bottom_percent": {"C 2p": 51, "Fe 3d": 24, "O 2p": 11, "Au 5d": 6, "H 1s": 1, "Cl 3p": 1, "the rest": 4}, "shares_of_the_highest_filled_state_percent": {"Au 5d": 40, "C 2p": 12, "Cl 3p": 9, "Fe 3d": 3, "O 2p": 2, "the rest": 34}, "shares_of_the_lowest_empty_state_percent": {"C 2p": 52, "Fe 3d": 21, "O 2p": 11, "Au 5d": 6, "Cl 3p": 3, "H 1s": 1, "the rest": 6}}, "ground_state": {"method": "r²SCAN+rVV10", "program": "our DFT code", "energy_above_hull_meV_per_atom": 284, "magnetic_order": "none"}, "notes_on_the_results": {"notes": ["The remaining notes are on the crystal's structure and ground state.", "In our tests on crystals of molecules, so narrow a gap in r²SCAN+rVV10 was typically 40 to 50% narrower than HSE06's."]}, "run_times": {"this_property": ["Our DFT code, r²SCAN+rVV10 single point with density of states (70 atoms, 36 k-points, 270-point k-mesh for the density of states): 5.8 min on 16 vCPUs (Intel Xeon)."]}}